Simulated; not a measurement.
{"formula": "Ca6NiBi2", "space_group": "P-62m", "property": "relaxed structure and formation energy", "method": {"name": "r²SCAN+rVV10", "program": "our DFT code"}, "notes": ["A learned potential took the relaxation's first steps, and DFT finished it. No distortion of lower symmetry was looked for, except any that an order of spins or orbitals brings, so the crystal may be unstable against one.", "The values with spin–orbit coupling rest on a further run, with no atom moved and the spins started along c. All the others leave it out. In our tests on six compounds, our DFT code and VASP differed by 0.01 eV per atom on average in the coupling's effect on the formation energy.", "The hull is built from a list of measured and predicted phases of these elements, in the same method. Most of those were relaxed by a learned potential and then loosely by DFT, which in a few left the potential's cell as it was.", "In our tests the cohesive energies of 22 transition metals missed by 0.4 eV per atom on average, and a compound carries its elements' errors in proportion.", "Without spin–orbit coupling, which lowers free atoms of Tl, Pb, Bi and Po, the cohesive energy is too high.", "A label such as Ca1 counts that element's sites, in the structure's order.", "The formation energy is relative to fcc Ca, ferromagnetic fcc Ni and rhombohedral Bi.", "Our list of phases has no other structure of this formula, so none was compared.", "Its gap is called direct or indirect in the zone of the magnetic cell, which is twice as large as the crystal's primitive cell and folds its bands.", "Without spin–orbit coupling, the gap in r²SCAN+rVV10 of a compound of Pb, Bi or Po can be far wider than the real one, as it is in PbTe and Bi₂Te₃.", "r²SCAN+rVV10 can choose the wrong magnetic order, or give one to a crystal that really has none."], "caution": "Some of these results are doubtful; see the notes after them.", "values": {"formation_energy_eV_per_atom": -0.572, "energy_above_hull_meV_per_atom": 75, "cohesive_energy_eV_per_atom": 3.16, "band_gap_eV": 0.1, "gap_is_direct": false, "least_direct_gap_eV": 0.24, "density_g_per_cm3": 4.35, "volume_Å3_per_atom": 30.4, "magnetic_order": "antiferromagnetic", "kind_of_order_is_decided_in_this_method": true, "net_moment_μB_per_formula_unit": 0.0, "formation_energy_with_spin_orbit_eV_per_atom": -0.558, "band_gap_with_spin_orbit_eV": 0.1, "dimensions_of_bonding": 3, "is_polar": false, "nearest_neighbours_Å": {"Ca–Ni": 3.03, "Ca–Bi": 3.23}, "neighbours": {"Ca1": "1 Ni at 3.36 Å, 4 Bi at 3.41 Å and 6 Ca (4 at 3.71 and 2 at 3.74 Å)", "Ca2": "2 Ni at 3.03 Å, 2 Bi at 3.23 Å and 8 Ca (2 at 3.47, 4 at 3.71 and 2 at 3.74 Å)", "Ni": "9 Ca (6 at 3.03 and 3 at 3.36 Å) [tricapped trigonal prism]", "Bi": "9 Ca (3 at 3.23 and 6 at 3.41 Å) [tricapped trigonal prism]"}, "lowest_mixture_of_other_formulas": [{"formula": "Ca2Bi", "space_group": "I4/mmm", "share_of_atoms": 0.667, "formation_energy_eV_per_atom": -0.938, "structure_is_from": "the Materials Project"}, {"formula": "Ca3Ni2", "space_group": "C2/m", "share_of_atoms": 0.278, "formation_energy_eV_per_atom": -0.078, "structure_is_from": "our own calculations"}, {"formula": "Ca", "share_of_atoms": 0.056}], "energy_above_that_mixture_meV_per_atom": 75}, "structure": {"cell": {"a": 8.327, "c": 4.556}, "sites": [["Ca", "3f", 0.4029, 0, 0], ["Ca", "3g", 0.7597, 0, 0.5], ["Ni", "1a", 0, 0, 0], ["Bi", "2d", "1/3", "2/3", 0.5]], "relaxed_in": "r²SCAN+rVV10", "before_relaxation": {"source": "a calculated one from the Alexandria database", "space_group": "P-62m", "cell": {"a": 8.488, "c": 4.507}, "sites": [["Ca", "3f", 0.4036, 0, 0], ["Ca", "3g", 0.7602, 0, 0.5], ["Ni", "1a", 0, 0, 0], ["Bi", "2d", "1/3", "2/3", 0.5]]}}, "notes_on_the_results": {"notes": ["In its magnetic order, a distortion strains the crystal by up to 1.0% and shifts atoms by up to 0.07 Å, which is averaged out in the structure that is given.", "Spin–orbit coupling changes the gap by at most a third, and on average narrows the direct gaps by under a third of the least one, so the bands are taken not to be inverted by it."], "on_the_method": {"known_error": "On compounds with a large volume per atom in our tests, it missed measured formation enthalpies by 0.06 eV per atom and volumes by 1.7% on average. Its competing phases and elements may have used any of our builds. Put on one zero, their energies agreed within 0.13 meV per atom in nine of ten, but about one magnetic run in fifty ended in another state."}}, "run_times": {"relaxation_and_ground_state": ["The learned potential PET-OMat, first guess at the structure, which DFT may not use (9 atoms): 9 s on 4 vCPUs (AMD EPYC).", "Our DFT code, r²SCAN+rVV10 single point, 3 runs (9 atoms): from 11 s (200 k-points, light settings) to 28 s (200 k-points, spin-polarised, light settings) on 4 vCPUs (AMD EPYC), summing to 60 s.", "Our DFT code, r²SCAN+rVV10 single point, 11 runs (spin-polarised): from 14 s (18 atoms, 100 k-points, light settings) to 3.9 min (36 atoms, 96 k-points, light settings) on 16 vCPUs (AMD EPYC), summing to 10 min.", "Our DFT code, r²SCAN+rVV10 relaxation, 3 runs (spin-polarised): from 22 s (9 atoms, 225 k-points, 5 steps) to 40 s (18 atoms, 72 k-points, 5 steps) on 16 vCPUs (AMD EPYC), summing to 91 s.", "Our DFT code, r²SCAN+rVV10 single point with band energies, 4 runs (18 atoms, spin-polarised): from 20 s (3×3×3 k-mesh, bands at 10 k-points) to 67 s (72 k-points, bands at 65 k-points) on 16 vCPUs (AMD EPYC), summing to 2.6 min.", "Our DFT code, r²SCAN+rVV10+SOC single point with band energies, 2 runs (18 atoms, 3×3×3 k-mesh): 63 s (with a search for the band edges over many further k-points) and 67 s (bands at 10 k-points) on 16 vCPUs (AMD EPYC).", "Together these used 4.4 vCPU-hours."]}}